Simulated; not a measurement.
{"material": "amorphous Ga₄₅In₃₀Zn₂₅ oxide", "family": "amorphous oxide semiconductors", "design": {"base": "Ga", "second": "In", "second_percent": 30, "third": "Zn", "third_percent": 25, "fourth": null, "fourth_percent": 0}, "nominal_atomic_percent": {"Ga": 18.95, "In": 12.63, "O": 57.89, "Zn": 10.53}, "method": "One cell of this glass, which learned potentials quenched from the melt and DFT then relaxed. One cell's values scatter about the glass's. Springs kept the hot anions from pairing. So fast a quench leaves more disorder than a real glass has, and the composition may really crystallise or unmix. VASP then calculated the cells in r²SCAN+rVV10 at one k-point, without spin. A cell counts as relaxed if no force is over 0.15 eV/Å. A learned potential proposes how the ions follow a strain or a field, and directions in which it slides are pinned. That can leave one cell's modulus a fifth too high. The moduli are Voigt's averages, an upper bound. Neighbours are counted within 1.32 times the cation's usual distance to its three nearest anions, and their means are over the cations. The mean bond length averages each kind of bond's median. The formation energy is from the elements' crystals and molecules, whose runs had their own cutoff and k-meshes, with no correction. The electrons' responses are plain r²SCAN's. The spectrum is of independent electrons on a finer mesh, with the empty bands raised by HSE06's shift. Tauc's line is fitted where α is 30,000 to 200,000 per cm, and no gap is given where it ends well below the cells' lowest transitions. The index is at 633 nm, from ε∞ in a finite field, with that spectrum's dispersion.", "check_against_measurements": {"summary": "Against measurements on dense films and bulk glasses of oxides and oxynitrides, this method's mean error, and its root-mean-square error in a change, were: density 1% low and 5% (45 cases); Young's modulus 18% low and 21% (29 cases); index 1% high and 3% (34 cases); dielectric constant κ 3% low and 37% (76 cases); Tauc gap 13% low and 23% (31 cases, and 1 with no value). Over amorphous materials of all sorts, they were 1% high and 2% for 50 bond lengths, and 1% high and 13% for 53 coordination numbers. No formation energy or thermal conductivity was compared.", "properties": {"density": {"bar": "met", "least_change_taken_as_resolved": "12%"}, "Young's modulus": {"bar": "missed, with an error in a change of 21% (23% among films), against a bar of 11% and 64% for predicting no change", "least_change_taken_as_resolved": "26%"}, "refractive index": {"bar": "missed, with an error in a change of 4.1% among films, against a bar of 3.5% and 19% for predicting no change", "least_change_taken_as_resolved": "7%"}, "dielectric constant κ": {"bar": "missed, with an error in a change of 37% (45% among films), against a bar of 15% and 90% for predicting no change", "least_change_taken_as_resolved": "57%"}, "mean bond length": {"bar": "missed, with an error in a change of 2.7% among films, against a bar of 2% and 22% for predicting no change", "least_change_taken_as_resolved": "4%"}, "mean coordination number": {"bar": "missed, with an error in a change of 13% (15% among films), against a bar of 10% and 69% for predicting no change", "least_change_taken_as_resolved": "17%"}}}, "atoms_in_the_cell": {"Ga": 19, "In": 13, "O": 58, "Zn": 10}, "density_g_per_cm3": 6.043, "youngs_modulus_gpa": 106.056, "mean_coordination": 4.976, "mean_bond_length_angstrom": 2.02, "formation_energy_ev_per_atom": -1.835, "bulk_modulus_gpa": 126.268, "shear_modulus_gpa": 38.991, "failures": [], "structure_from_the_learned_potential": {"cubic_cell_side_angstrom": 10.678, "positions_angstrom": {"Ga": [[2.055, 9.269, 5.521], [9.631, 10.011, 10.522], [9.524, 7.942, 8.619], [0.613, 6.706, 4.67], [9.079, 7.561, 2.362], [1.507, 5.924, 9.316], [4.12, 9.597, 0.584], [1.103, 9.294, 2.202], [5.051, 2.519, 9.313], [3.9, 5.394, 0.377], [9.325, 5.486, 6.718], [2.199, 2.954, 8.458], [3.698, 0.175, 7.691], [4.048, 2.838, 5.636], [6.856, 2.482, 3.409], [6.544, 0.975, 0.929], [5.205, 8.257, 5.925], [6.35, 5.301, 4.847], [9.195, 5.26, 10.071]], "In": [[1.4, 1.272, 3.953], [9.146, 4.487, 2.651], [6.949, 10.153, 8.588], [8.918, 0.139, 2.73], [10.575, 0.488, 7.395], [7.903, 3.03, 7.173], [4.319, 2.815, 1.827], [6.416, 5.566, 8.297], [0.777, 2.866, 0.758], [3.651, 7.074, 3.317], [4.184, 7.92, 8.833], [3.283, 5.808, 6.376], [4.592, 10.676, 3.365]], "O": [[7.312, 7.511, 1.902], [9.682, 6.359, 3.772], [3.276, 9.761, 9.272], [2.293, 9.635, 0.897], [6.819, 0.457, 2.809], [10.477, 6.549, 9.395], [4.66, 1.278, 6.458], [7.859, 9.958, 6.687], [3.388, 7.976, 5.463], [6.117, 3.516, 8.232], [1.47, 4.071, 9.735], [0.6, 4.365, 2.314], [7.208, 4.378, 3.532], [2.297, 2.356, 2.15], [4.647, 0.588, 1.273], [2.048, 10.471, 6.889], [8.299, 8.933, 9.656], [4.555, 8.694, 2.299], [4.194, 3.614, 10.558], [1.472, 7.592, 2.848], [5.12, 9.494, 7.454], [3.134, 3.867, 7.177], [5.682, 6.999, 4.452], [4.823, 2.133, 3.827], [2.312, 6.374, 0.253], [9.422, 3.592, 0.314], [2.206, 2.915, 4.895], [9.552, 6.062, 1.184], [5.575, 8.976, 10.227], [3.871, 5.118, 2.228], [2.317, 5.806, 4.46], [0.245, 1.033, 10.374], [2.59, 10.242, 3.977], [6.397, 2.736, 1.531], [5.739, 9.611, 4.756], [9.028, 4.476, 8.319], [5.039, 6.296, 9.956], [3.432, 1.656, 8.908], [8.866, 2.331, 3.026], [7.393, 5.203, 6.385], [8.675, 1.325, 8.247], [10.446, 0.671, 5.301], [5.146, 6.842, 7.201], [8.626, 8.964, 3.717], [0.483, 5.632, 6.268], [8.402, 0.535, 0.611], [7.727, 6.323, 9.664], [6.191, 1.108, 9.731], [0.449, 8.44, 5.342], [9.516, 3.703, 5.78], [10.103, 8.87, 1.279], [7.264, 2.04, 5.321], [0.293, 0.249, 2.572], [0.743, 2.35, 7.583], [2.55, 6.758, 8.102], [4.735, 4.532, 5.298], [9.019, 7.361, 6.983], [10.633, 9.551, 8.875]], "Zn": [[9.22, 2.048, 4.906], [6.568, 8.487, 3.318], [6.441, 0.385, 5.85], [6.765, 7.548, 0.117], [0.839, 6.206, 1.531], [9.096, 8.814, 5.611], [9.052, 2.064, 9.948], [1.622, 10.399, 9.924], [0.785, 3.669, 6.137], [2.262, 4.2, 3.321]]}}, "structure_relaxed_by_dft": {"cubic_cell_side_angstrom": 10.652, "positions_angstrom": {"Ga": [[2.04, 9.242, 5.513], [9.622, 9.998, 10.497], [9.456, 7.889, 8.616], [0.614, 6.681, 4.664], [9.055, 7.541, 2.367], [1.522, 5.909, 9.298], [4.097, 9.58, 0.57], [1.107, 9.289, 2.224], [5.022, 2.521, 9.27], [3.921, 5.389, 0.381], [9.309, 5.47, 6.69], [2.175, 2.942, 8.456], [3.691, 0.17, 7.679], [4.043, 2.829, 5.633], [6.839, 2.476, 3.398], [6.517, 0.966, 0.917], [5.2, 8.236, 5.907], [6.336, 5.293, 4.826], [9.191, 5.241, 10.05]], "In": [[1.39, 1.271, 3.956], [9.126, 4.472, 2.648], [6.933, 10.146, 8.566], [8.89, 0.134, 2.716], [10.535, 0.483, 7.385], [7.882, 3.023, 7.142], [4.301, 2.812, 1.823], [6.422, 5.557, 8.28], [0.761, 2.833, 0.775], [3.644, 7.051, 3.305], [4.2, 7.895, 8.814], [3.279, 5.787, 6.365], [4.563, 0.001, 3.349]], "O": [[7.286, 7.486, 1.895], [9.644, 6.329, 3.785], [3.272, 9.719, 9.248], [2.267, 9.607, 0.887], [6.793, 0.439, 2.799], [10.472, 6.533, 9.386], [4.67, 1.282, 6.466], [7.833, 9.914, 6.672], [3.377, 7.953, 5.454], [6.103, 3.516, 8.202], [1.457, 4.059, 9.747], [0.599, 4.349, 2.314], [7.185, 4.376, 3.498], [2.289, 2.338, 2.157], [4.615, 0.603, 1.264], [2.04, 10.469, 6.863], [8.271, 8.94, 9.644], [4.532, 8.672, 2.286], [4.173, 3.609, 10.528], [1.463, 7.57, 2.855], [5.115, 9.472, 7.435], [3.14, 3.852, 7.185], [5.671, 6.991, 4.428], [4.805, 2.127, 3.826], [2.338, 6.38, 0.26], [9.389, 3.572, 0.325], [2.202, 2.899, 4.903], [9.533, 6.047, 1.185], [5.576, 8.977, 10.201], [3.881, 5.098, 2.233], [2.316, 5.781, 4.453], [0.231, 1.018, 10.334], [2.557, 10.199, 3.943], [6.377, 2.733, 1.521], [5.704, 9.604, 4.74], [9.013, 4.442, 8.299], [5.078, 6.284, 9.939], [3.402, 1.635, 8.906], [8.851, 2.319, 3.013], [7.376, 5.179, 6.363], [8.634, 1.311, 8.215], [10.416, 0.64, 5.292], [5.151, 6.82, 7.183], [8.603, 8.948, 3.707], [0.51, 5.628, 6.29], [8.372, 0.545, 0.605], [7.772, 6.375, 9.582], [6.17, 1.114, 9.692], [0.43, 8.42, 5.331], [9.503, 3.714, 5.724], [10.073, 8.861, 1.297], [7.252, 2.042, 5.301], [0.284, 0.288, 2.557], [0.72, 2.345, 7.567], [2.574, 6.74, 8.089], [4.719, 4.525, 5.279], [8.978, 7.332, 6.955], [10.605, 9.512, 8.832]], "Zn": [[9.214, 2.034, 4.893], [6.542, 8.491, 3.298], [6.44, 0.383, 5.826], [6.788, 7.559, 0.104], [0.85, 6.198, 1.523], [9.071, 8.795, 5.599], [8.992, 2.058, 9.923], [1.593, 10.322, 9.87], [0.79, 3.669, 6.128], [2.258, 4.181, 3.323]]}}, "run_times": ["melt and quench on the learned potential PET-MAD-S 1.6 (with VASP's single points, to correct its pressure), 6 runs (100 to 102 atoms): 2,797 to 4,488 s each on 16 vCPUs (AMD EPYC).", "r²SCAN+rVV10 relaxation in VASP, 6 runs (100 to 102 atoms): 1,279 to 6,510 s each on 16 vCPUs (AMD EPYC).", "r²SCAN response to a field in VASP, 4 runs (100 to 102 atoms): 2,531 to 3,520 s each on 16 vCPUs (AMD EPYC).", "r²SCAN+rVV10 force constants in VASP, 4 runs (100 to 102 atoms): 2,288 to 3,412 s each on 16 vCPUs (AMD EPYC).", "r²SCAN+rVV10 elastic constants in VASP, 6 runs (100 to 102 atoms): 2,525 to 6,236 s each on 16 vCPUs (AMD EPYC).", "HSE06 levels in VASP, 4 runs (100 to 102 atoms): 333 to 521 s each on 16 vCPUs (AMD EPYC, Intel Xeon).", "r²SCAN optical spectrum in VASP, 4 runs (100 to 102 atoms): 2,193 to 3,021 s each on 16 vCPUs (AMD EPYC)."]}